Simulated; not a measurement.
{"conductor": "TiAl (L10)", "space_group": "P4/mmm", "grain_boundary": "asymmetric 74° boundary (-2 -8 5)/(6 -2 9)", "series": ["Asymmetric high-angle grain boundaries in TiAl (L10)"], "method_of_the_energies": "Plane-wave PAW DFT in our DFT code, at 0 K, without vibrations or spin–orbit coupling. The periodic cell has 184 atoms, and two boundaries about 15 Å apart, which an inversion makes alike. r²SCAN relaxed its atoms (to 0.015 eV/Å, on a coarser mesh, and without the program's test for saddles) and its third vector. The energies are single points on a mesh of 20 k-points in the whole zone, in a single layer along the normal, with a Gaussian smearing of 0.15 eV extrapolated to none, and with the search for lower electronic states on. Those in PBEsol and RPBE are on r²SCAN's structures, scaled evenly to each method's own bulk volume. The plane waves fade out smoothly around 450 eV in r²SCAN, 450 eV in PBEsol and 450 eV in RPBE. The boundary's energy is the excess over the perfect crystal, strained as each grain is, on the same k-points in the plane, so that much of their error cancels.", "method_of_the_resistance": "Landauer transmission at zero bias between two semi-infinite perfect crystals, from plane-wave PAW DFT in our DFT code, in r²SCAN, PBEsol and LAK (the meta-GGA of Lebeda, Aschebrock and Kümmel), all on one structure. The junction's potential comes from a slab of 283 atoms, with about 15 Å or more of each crystal, k-points that span 38 Å or more, a Gaussian smearing of 0.1 eV and no search for lower electronic states. Each crystal's potential comes from a bulk run of its own. The plane waves fade out smoothly around 360 eV in r²SCAN, 330 eV in PBEsol and 570 eV in LAK. The conductance per area, G, is averaged over the electrons' energies at 300 K, with the atoms at rest, and is summed over 50 inequivalent k-points in r²SCAN, on a fixed mesh of 12×8. With G₁ and G₂ the perfect crystals' ballistic conductances, the specific resistance is 1/G − (1/G₁ + 1/G₂)/2, a formula that takes the arriving electrons' directions to be randomised. 1 fΩ m² is 10⁻¹⁵ Ω m². The junction is one boundary of the periodic cell, cut midway to the next on each side, and not relaxed again. The program's second, refined self-consistent run was left out.", "structure_found_by": "Learned potentials only proposed the structures. 4 independent searches, and one more from their best, made 19,709 trials on the learned NEP89 and PET-MAD-XS, many with annealing, that varied the grains' slide and the boundary's number of atoms, and exchanged unlike atoms, at the crystal's own composition. The learned PET-MAD ranked the best, and another learned potential annealed the lowest again. r²SCAN relaxed 12 candidates, and this is the lowest that ended soundly, as the relaxation's mesh ranked them. No larger repeat was tried, and the search kept the boundary to a layer about 10 Å thick.", "tests": "These tests began from our usual meshes, which have a single layer of k-points along the normal. We tested one randomly drawn high-angle boundary in each of nine conductors, in r²SCAN. Grains about 1.7 times as thick changed the energy by at most 3%. Outside MoSi2, they changed the resistance by 4% in Cu and by under 2% in the rest. In six, 18 Å of each crystal in place of 11, and a finer sum over k-points, each changed the resistance by under 1%. MoSi2's changed by 7% with a longer slab and by 2% with a finer sum. Searches twice as long, from other seeds, changed the energy by at most 1.9% for eight boundaries in elemental metals and eight in compounds, but two of their resistances by 5 and 9%. For one boundary each in CoAl, RhAl, IrAl, NiSi and NiSi2, 22 Å of each crystal in place of 15 changed the resistance by at most 0.4%, though a crystal's potential had strayed by up to 0.5 eV. On 15 ordered grain boundaries in 11 conductors, 25 Å of each crystal in the slab changed the resistance by at most 0.5%. As a second code, SIESTA with TBtrans repeated 21 of our smaller general boundaries and faults in PBEsol, on the same structures and by the same formula. Of those, 9 had guests, and all were drawn at random. Our DFT code's whole resistance differed from SIESTA's by a median 0.9%, and by at most 19%.", "lab_check": "We found no usable measurement of the resistance of a boundary or fault in such a compound. On elemental metals' clean boundaries this method missed its lab check, as in earlier studies, since real polycrystals resisted up to several times as much. These energies haven't been compared with measurements.", "geometry": {"chosen": "At random, from the boundaries with unlike planes on the two sides that fit a small periodic cell, are turned by over 15° and lie over 10° from a symmetric one. Those angles are the ordered crystal's, and not its underlying fcc lattice's. Boundaries whose cell can't have both a centre of inversion and the crystal's composition were passed over. It stands for a general boundary, but isn't a draw from a real film's.", "lower grain": {"plane": "(-2 -8 5)", "along_x": "[-1 -1 -2]"}, "upper grain": {"plane": "(6 -2 9)", "along_x": "[-1 -3 0]"}, "disorientation_deg": 74, "that_smallest_equivalent_rotation's_axis_from_the_boundary's_normal_deg": 75, "largest_strain_of_either_grain_in_the_plane_percent": 0.9, "r²SCAN_lattice_constants_A": [2.812, 2.812, 4.063]}, "doubts": ["Some of these results are doubtful; see the notes after them."], "energy_J_m2": {"r²SCAN": 0.82, "PBEsol": 0.8, "RPBE": 0.74}, "resistance": {"r²SCAN": {"specific_resistance_fOhm_m2": 1.35, "conductance_per_fOhm_m2": 0.3929, "perfect_crystal's_ballistic_conductance_per_fOhm_m2": {"lower grain": 0.854, "upper grain": 0.823}, "percent_of_channels_reflected": {"lower grain": 54.0, "upper grain": 52.2}, "percent_that_must_reflect_for_want_of_a_channel_at_the_same_wavevector_of_this_cell": {"lower grain": 9.0, "upper grain": 6.0}, "change_in_the_resistance_on_every_other_k_point_percent": -0.5}, "PBEsol": {"specific_resistance_fOhm_m2": 1.32, "conductance_per_fOhm_m2": 0.4052, "perfect_crystal's_ballistic_conductance_per_fOhm_m2": {"lower grain": 0.885, "upper grain": 0.855}, "percent_of_channels_reflected": {"lower grain": 54.2, "upper grain": 52.6}, "percent_that_must_reflect_for_want_of_a_channel_at_the_same_wavevector_of_this_cell": {"lower grain": 9.0, "upper grain": 6.0}, "change_in_the_resistance_on_every_other_k_point_percent": 0.9}, "LAK": {"specific_resistance_fOhm_m2": 1.38, "conductance_per_fOhm_m2": 0.3869, "perfect_crystal's_ballistic_conductance_per_fOhm_m2": {"lower grain": 0.841, "upper grain": 0.816}, "percent_of_channels_reflected": {"lower grain": 54.0, "upper grain": 52.6}, "percent_that_must_reflect_for_want_of_a_channel_at_the_same_wavevector_of_this_cell": {"lower grain": 9.0, "upper grain": 6.0}, "change_in_the_resistance_on_every_other_k_point_percent": -1.0}}, "its_range_across_methods_as_percent_of_their_mean": 4.4, "resistivity_that_one_such_boundary_across_a_line_every_10_nm_would_add_uOhm_cm": {"r²SCAN": 13.5, "PBEsol": 13.2, "LAK": 13.8}, "resistance_over_that_of_a_wall_that_scatters_every_electron_at_random": {"r²SCAN": 1.1, "PBEsol": 1.1, "LAK": 1.1}, "copper_by_the_same_methods": {"of": "the mean of six asymmetric high-angle grain boundaries", "specific_resistance_fOhm_m2": {"r²SCAN": 0.185, "PBEsol": 0.184, "LAK": 0.19}, "this_one's_over_that": {"r²SCAN": 7.3, "PBEsol": 7.2, "LAK": 7.3}}, "another_form_of_this_boundary": {"about": "In r²SCAN, the highest form on which one of the searches ended, as the relaxation's mesh ranked them.", "energy_J_m2": 0.86, "specific_resistance_fOhm_m2": 1.27}, "the_boundary": {"about": "In r²SCAN, against the perfect crystal with as many atoms. An atom is disturbed if its dozen or so nearest neighbours lie, as a root mean square, over 0.28 Å from their places on either side, where one of the wrong element counts as missing.", "repeat's_area_A2": 101.8, "excess_volume_A3_per_A2": 0.13, "disturbed_atoms_per_nm2": 30.5, "thickness_of_their_layer_A": 5.1, "change_in_pairs_within_3.41_A_per_nm2": {"Al–Al": 0.0, "Al–Ti": -8.8, "Ti–Ti": 2.9}, "shortest_distances_A": {"Al–Al": {"here": 2.54, "in_the_bulk": 2.81}, "Al–Ti": {"here": 2.56, "in_the_bulk": 2.84}, "Ti–Ti": {"here": 2.64, "in_the_bulk": 2.81}}, "roomiest_hole's_distance_to_its_atoms_A": {"here": 2.26, "in_the_bulk": 1.99}}, "structure": {"repeat_in_the_plane_A": [[8.9694, 0.0, 0.0], [-2.6447, 11.3492, 0.0]], "lower_crystal": {"fills_the_heights_below_A": -0.079, "vectors_A": [[-8.9694, 0.0, 0.0], [2.6447, -11.3492, 0.0], [-5.3672, 4.3702, 0.3147]], "atoms_A": [["Ti", 0.482, 6.098, -0.787], ["Al", 3.162, 5.675, 0.0]]}, "atoms_between_A": [["Al", 3.162, 5.675, 0.0], ["Ti", 4.965, 7.855, 0.146], ["Al", -2.202, 10.043, 0.31], ["Ti", 2.245, 0.885, 0.459], ["Al", 4.044, 3.078, 0.626], ["Ti", 5.858, 5.255, 0.769], ["Al", -1.326, 7.439, 0.944], ["Ti", 0.483, 9.617, 1.102], ["Al", 4.915, 0.452, 1.261], ["Ti", 6.727, 2.643, 1.415], ["Al", -0.451, 4.83, 1.589], ["Ti", 1.353, 7.005, 1.74], ["Al", 3.142, 9.191, 1.895], ["Ti", 7.592, 0.023, 2.036], ["Al", 0.423, 2.226, 2.185], ["Ti", 2.209, 4.404, 2.396], ["Al", 4.029, 6.578, 2.504], ["Ti", 5.818, 8.776, 2.66], ["Al", -1.325, 10.942, 2.804], ["Ti", 3.095, 1.787, 2.964], ["Al", 4.926, 3.977, 3.132], ["Ti", 6.705, 6.17, 3.299], ["Al", -0.455, 8.324, 3.47], ["Ti", 1.339, 10.529, 3.647], ["Al", 5.783, 1.363, 3.766], ["Ti", 7.627, 3.596, 3.958], ["Al", 0.426, 5.725, 4.159], ["Ti", 2.227, 7.904, 4.253], ["Al", 4.003, 10.114, 4.414], ["Ti", 8.468, 0.939, 4.472], ["Al", 1.287, 3.15, 4.74], ["Ti", 3.128, 5.316, 4.872], ["Al", 4.91, 7.482, 5.018], ["Ti", 6.698, 9.668, 5.138], ["Al", 2.178, 0.491, 5.327], ["Ti", 3.959, 2.681, 5.438], ["Al", 5.794, 4.874, 5.673], ["Ti", -1.377, 6.974, 5.867], ["Al", 0.398, 9.206, 5.991], ["Al", 6.654, 2.3, 6.146], ["Ti", 4.861, 0.156, 6.265], ["Al", 1.339, 6.64, 6.674], ["Ti", 3.088, 8.882, 6.77], ["Al", 4.924, 11.024, 6.88], ["Ti", 0.308, 1.78, 6.928], ["Ti", -0.561, 4.349, 6.941], ["Al", 2.222, 3.935, 7.23], ["Al", 5.83, 8.343, 7.372], ["Ti", 3.929, 6.206, 7.387], ["Ti", -1.417, 10.52, 7.644], ["Al", 2.983, 1.487, 7.833], ["Ti", 4.942, 3.466, 7.955], ["Al", 6.535, 5.756, 8.28], ["Ti", -0.447, 7.727, 8.432], ["Al", 0.982, 10.107, 8.452], ["Ti", 7.107, 2.141, 8.765], ["Al", 3.391, 10.741, 8.969], ["Al", 1.434, 5.525, 9.175], ["Ti", 2.549, 8.026, 9.252], ["Ti", 0.729, 2.749, 9.352], ["Al", 8.676, 0.103, 9.604], ["Ti", 5.191, 8.731, 9.853], ["Al", 4.304, 6.067, 10.006], ["Ti", 3.28, 3.471, 10.04], ["Al", 2.42, 0.686, 10.242], ["Ti", -1.105, 9.47, 10.398], ["Ti", 6.05, 4.044, 10.604], ["Al", 5.099, 1.402, 10.654], ["Al", 6.984, 6.805, 10.675], ["Ti", 1.626, 10.008, 11.122], ["Al", 0.64, 7.374, 11.166], ["Ti", -0.264, 4.7, 11.21], ["Al", 7.846, 2.032, 11.437], ["Ti", 4.255, 10.725, 11.59], ["Al", 3.4, 7.999, 11.882], ["Ti", 2.411, 5.33, 11.941], ["Al", 1.53, 2.648, 12.072], ["Ti", -2.015, 11.332, 12.27], ["Al", 6.069, 8.636, 12.492], ["Ti", 5.168, 5.974, 12.597], ["Al", 4.251, 3.281, 12.689], ["Ti", 3.366, 0.611, 12.831], ["Al", -0.212, 9.256, 13.095], ["Ti", -1.086, 6.547, 13.272], ["Al", 6.94, 3.896, 13.32], ["Ti", 6.034, 1.234, 13.452], ["Al", 2.499, 9.877, 13.737], ["Ti", 1.58, 7.217, 13.881], ["Al", 0.66, 4.507, 13.973], ["Ti", -0.261, 1.828, 14.12], ["Al", 5.161, 10.49, 14.33], ["Ti", 4.274, 7.797, 14.56], ["Al", 3.36, 5.13, 14.635]], "upper_crystal": {"fills_the_heights_above_A": 14.714, "vectors_A": [[8.9694, 0.0, 0.0], [-2.6447, 11.3492, 0.0], [-1.8155, -5.3633, 0.3161]], "atoms_A": [["Ti", 1.564, 4.317, 16.689], ["Al", 3.36, 5.13, 14.635]]}}, "notes_on_the_results": {"doubts": ["Fewer than two of the independent searches ended on a form that r²SCAN puts within 0.03 J/m² of this one, so a lower one may well exist.", "On the relaxation's coarser mesh, r²SCAN's energy is 5% higher.", "In r²SCAN another form, within 0.04 J/m² of this one, resists 6% less.", "Moments lower the cell by 0.45 eV in r²SCAN (with up to 0.9 μB). Not every method gains by them, so they may be a functional's error. The energy takes that state, unrelaxed, but the structure and the resistance are those of the higher state without spin."]}, "run_times": ["r²SCAN relaxation of the bulk, in our DFT code (2 atoms): 8 s on one H100.", "r²SCAN relaxation of the two strained crystals, in our DFT code (2 atoms): 15 s on one H100.", "search for the boundary's low forms, on the learned potentials NEP89, PET-MAD-XS and PET-MAD, 5 runs: 5,437 to 5,471 s each on 32 vCPUs (AMD EPYC, Intel Xeon).", "anneals by molecular dynamics, and relaxations with a learned potential, and not DFT, 3 runs (184 to 190 atoms): 258 to 463 s each on one shared H100.", "r²SCAN relaxation of a form of the boundary, in our DFT code, 12 runs (184 to 204 atoms): 11 to 19 s each on one H100.", "r²SCAN single points of the grains' perfect crystals, in our DFT code, 2 runs (2 atoms): 7 to 15 s each on one H100.", "r²SCAN single point of the bicrystal, in our DFT code, 2 runs (184 to 186 atoms): 485 to 511 s each on one H100.", "PBEsol relaxation of the bulk, in our DFT code (2 atoms): 12 s on one H100.", "PBEsol single point of the bicrystal, in our DFT code (184 atoms): 27 s on one H100.", "PBEsol single points of the grains' perfect crystals, in our DFT code (2 atoms): 12 s on one H100.", "RPBE relaxation of the bulk, in our DFT code (2 atoms): 11 s on one H100.", "RPBE single point of the bicrystal, in our DFT code (184 atoms): 52 s on one H100.", "RPBE single points of the grains' perfect crystals, in our DFT code (2 atoms): 13 s on one H100.", "r²SCAN transmission in our DFT code, 2 runs (283 to 284 atoms): 110 to 112 s each on one H100.", "PBEsol transmission in our DFT code (283 atoms): 106 s on one H100.", "LAK transmission in our DFT code (283 atoms): 213 s on one H100."]}